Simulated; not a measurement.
{"formula": "Pd2AgAu", "space_group": "I4/mmm", "property": "Bader charges", "method": {"name": "r²SCAN, with Bader's analysis of the density", "program": "our DFT code", "known_error": "In our tests on over 100 crystals, our DFT code's and VASP's mean charges of an element differed by 0.01 e in the median, and by about 0.3 e at most, in perchlorates, where our DFT code's match a calculation with all the electrons."}, "notes": ["A Bader charge is not an oxidation state: in a salt it's usually smaller, and in an alloy it also counts how the atoms share the space.", "Our own script averages the atoms' charges, and gives any maximum of the density on a bond between two like atoms of a non-metal or metalloid to those atoms.", "Electrons between the atoms, as in an electride, count as an atom's unless the density has a maximum there.", "The values leave out spin–orbit coupling."], "values": {"mean_charges_e": {"Pd": -0.02, "Ag": 0.23, "Au": -0.18}, "mean_basin_volumes_Å3": {"Pd": 15.7, "Ag": 14.9, "Au": 17.9}}, "structure": {"cell": {"a": 4.018, "c": 7.964}, "sites": [["Pd", "4d", 0, 0.5, 0.25], ["Ag", "2a", 0, 0, 0], ["Au", "2b", 0, 0, 0.5]], "relaxed_in": "r²SCAN", "starting_structure": "a calculated one from the Alexandria database"}, "ground_state": {"method": "r²SCAN", "program": "our DFT code", "energy_above_hull_meV_per_atom": 11, "magnetic_order": "none"}, "notes_on_the_results": {"notes": ["The remaining notes are on the crystal's structure and ground state.", "The crystal lies 11 meV per atom above another structure of this formula, one built by analogy with a form of LiPd₂Au, in space group Imma."]}, "run_times": {"this_property": ["Our DFT code, r²SCAN single point with Bader charges (4 atoms, 3,456 k-points): 24 s on 4 vCPUs (Intel Xeon)."]}}